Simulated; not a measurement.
{"formula": "MnRu2Rh9", "space_group": "P-1", "property": "altermagnetism and spin splitting", "method": {"name": "r²SCAN", "program": "dft", "known_error": "Its classing of a given order agreed with a second analysis for all 137 antiferromagnets in our tests, so it is as sure as the calculated order and structure."}, "notes": ["The remaining notes are on the crystal's structure and ground state.", "r²SCAN can give a metal moments that are too large, or that the real one lacks, and can choose the wrong order."], "structure": {"cell": {"a": 4.652, "b": 5.992, "c": 6.012, "alpha": 84.25, "beta": 82.43, "gamma": 82.6}, "sites": [["Mn", "1a", 0, 0, 0], ["Ru", "2i", 0.2513, 0.9166, 0.5774], ["Rh", "1h", 0.5, 0.5, 0.5], ["Rh", "2i", 0.003, 0.6718, 0.3321], ["Rh", "2i", 0.2489, 0.5859, 0.9147], ["Rh", "2i", 0.2512, 0.2464, 0.2528], ["Rh", "2i", 0.4964, 0.165, 0.8316]], "relaxed_in": "r²SCAN", "starting_structure": "a calculated one from the Alexandria database"}, "values": {"is_altermagnet": false, "largest_spin_moment_within_a_sphere_μB": 3.6}, "ground_state": {"method": "r²SCAN", "program": "dft", "energy_above_hull_meV_per_atom": 45, "magnetic_order": "antiferromagnetic"}, "notes_on_the_results": {"notes": ["In the calculated order, spins are opposed in all of the Mn–Mn pairs at 4.65 Å and in all at 5.99 Å. The real crystal's pattern can be another.", "It isn't an altermagnet, since a translation takes one spin's atoms to the other's, which makes the two spins' bands the same at every k-point. None of the orders that were searched is one."]}}